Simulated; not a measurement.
{"formula": "Bi2WO6", "space_group": "Aea2", "property": "point defect", "of": {"defect": "O vacancy", "site": ["O", "8b", 0.2341, 0.2494, 0.7131]}, "method": {"name": "r²SCAN supercell at one k-point, searched from several starting structures in PBEsol, corrected for its size, and set against HSE06's band edges", "program": "VASP 6.6.1, with our DFT code for the band edges and the permittivity, and pydefect 0.10.1 for the correction", "known_error": "Seven anion vacancies' levels were 0.6 eV from measured ones on average; formation energies were 0.5 eV off for Schottky and Frenkel pairs, nearly all in halides, and a like calculation of neutral oxygen vacancies was 0.8 eV off."}, "notes": ["In such a compound of Bi and W, HSE06's gap may be too wide as well as too narrow, and the levels' depths err with it. The edges' error also passes into the formation energies of charged states, and of those with a shallow or localised carrier."], "caution": "Some of these results are doubtful; see the notes after them.", "values": {"host_band_gap_eV": 3.3, "stable_charges": [2, 0], "further_charges_may_be_stable": true, "transition_levels": [{"charges": "+2/0", "above_valence_band_eV": 2.73, "below_conduction_band_eV": 0.57}], "formation_energy_with_fermi_level_at_valence_band_top_eV": {"+2": -3.92, "+1": -0.99, "0": 1.54}, "formation_energy_with_fermi_level_in_mid_gap_eV": -0.61, "growth_for_these_energies": {"favours_the_defect": "most", "chemical_potentials_from_elements_at_0_K_eV": {"O": -2.43}, "in_equilibrium_with": ["elemental Bi", "solid Bi₂W₂O₉ from the Materials Project"]}, "opposite_growth": {"chemical_potentials_from_elements_at_0_K_eV": {"O": -1.1}, "in_equilibrium_with": ["O₂ gas at 1000 K and 1 bar"], "adds_to_formation_energy_eV": 1.33}, "capture_of_a_carrier": {"charge_before": 0, "captures": "hole", "zero_phonon_line_eV": 2.53, "relaxation_energy_eV": 0.96, "mean_phonon_energy_meV": 33, "huang_rhys_factor": 29.2, "classical_barrier_to_nonradiative_capture_eV": 0.64, "emission_peak_if_radiative_eV": 1.57, "emission_width_at_300_K_eV": 0.56}}, "structure": {"cell": {"a": 5.496, "b": 16.562, "c": 5.518}, "sites": [["Bi", "8b", 0.0246, 0.1733, 0], ["W", "4a", 0, 0, 0.463], ["O", "8b", 0.0774, 0.1071, 0.3889], ["O", "8b", 0.2341, 0.2494, 0.7131], ["O", "8b", 0.2434, 0.4795, 0.1703]], "relaxed_in": "r²SCAN", "starting_structure": "a calculated one from the Materials Project"}, "ground_state": {"method": "r²SCAN", "program": "our DFT code", "energy_above_hull_meV_per_atom": 0, "magnetic_order": "none"}, "notes_on_the_results": {"notes": ["By its imaginary polar vibration the perfect crystal would distort at 0 K, and these numbers are for the undistorted form.", "Charges from +2 to 0 were calculated, in a supercell of 72 atoms whose images lie 10.3 Å apart. There, at one k-point, VASP relaxed nine defect structures with PBEsol, and then, with r²SCAN, the best at each charge that the defect held. A relaxation stops, often at its first step in the second functional, once it is predicted to gain under 4 meV more in the first or 8 meV in the second, and that gain is counted. One that runs out of steps may have up to 50 meV left. The size correction (after Kumagai and Oba) uses a static permittivity taken as 31 to 48 by axis. In our DFT code's perturbation theory with r²SCAN a polar vibration is imaginary, at 33i cm⁻¹, so the crystal has no static permittivity of its own, and that vibration is taken as real and very soft. Of three sites it is on the one that is lowest at a charge of +2, by 0.27 and 0.39 eV in PBEsol. Its other charges were started only there, and on another site its levels may differ.", "Aligned by the mean electrostatic potential, HSE06's valence-band top lies 0.55 eV below r²SCAN's, and its conduction-band bottom 0.32 eV above r²SCAN's, whose gap is 2.44 eV with the supercell's settings. These values leave out spin–orbit coupling, which hardly changes the ground state's gap. Unless it is said below, a deep level stays put while those edges move, so its depth changes by that edge's shift.", "The level (+2/0) takes more than one electron at once (negative U), and there the charge +1 lies 0.20 eV higher.", "At a charge of +2, its 4 nearest Bi (at first 2.18 to 2.59 Å away) move by 0.1 to 0.4 Å outwards. At a charge of 0, its 4 nearest Bi (at first 2.18 to 2.59 Å away) move by up to 0.1 Å outwards and 0.3 Å inwards.", "At a charge of 0 the defect can capture a hole from the valence-band top, which frees 2.53 eV. The atoms then move, by 6.3 amu^½ Å in mass-weighted distance, and give 0.96 eV to phonons, so the emission peaks at 1.57 eV. Of that relaxation, 0.30 eV is the correction for the cell's size, mostly for the ions' polarisation beyond it. The motion and its forces are only those within the cell. By the forces that set off that motion, the phonons' mean energy is 33 meV, and so the Huang–Rhys factor is 29. That makes the band 0.42 eV wide at half its height in the cold, and 0.56 eV at 300 K. The two states' parabolas cross 0.64 eV up, which is the classical barrier to capture without light. Any error in HSE06's gap passes into these energies. This capture is at the level (+1/0), 2.53 eV above the valence-band top and 0.77 eV below the conduction-band bottom. That isn't among the levels above, since the state at a charge of +1 misses being stable by 0.20 eV where it comes nearest. In that state, with one unpaired electron and 52% of the atoms' spin on one Bi, its 4 nearest Bi (at first 2.18 to 2.59 Å away) move by up to 0.2 Å outwards. Stiff modes rule the phonons' mean energy, so the Huang–Rhys factor is a lower bound. In our tests in GaN, this method's emission peaks were 0.15 to 0.9 eV too low.", "No run was made at a negative charge, since the search stops where PBEsol shows no level of the defect's own for more electrons, so such a state isn't ruled out.", "O₂ is taken as no richer than at 1000 K and 1 bar, and all else is at 0 K. With the Fermi level less than 1.96 eV above the valence-band top its energy is below zero, so it would form until it had pushed the Fermi level back.", "The remaining notes are on the crystal's structure and ground state.", "Without spin–orbit coupling, a wide gap in r²SCAN of an oxide of Bi is typically within about 10% of the measured edge of absorption."]}, "run_times": {"this_property": ["Our DFT code, r²SCAN single point (18 atoms, 36 k-points): 6 s on 4 vCPUs (AMD EPYC).", "Our DFT code, HSE06 single point (18 atoms, 36 k-points): 36 s on 16 vCPUs (AMD EPYC).", "Our DFT code, r²SCAN single point with band energies (18 atoms, 100 k-points, bands at 4 k-points): 16 s on 4 vCPUs (AMD EPYC).", "Our DFT code, r²SCAN DFPT Γ-point phonons, permittivity and Born charges with their ground state (18 atoms, 75 k-points, 144-point k-mesh for the field's response in a reduced basis): 8.1 min on 16 vCPUs (AMD EPYC).", "pydefect, finite-size charge corrections, 13 runs: 2 to 3 s each on 4 vCPUs (Intel Xeon), summing to 30 s.", "Its runs, timed or not, include those on the perfect crystal, and any on an element, but not those behind its hull of competing phases."]}}